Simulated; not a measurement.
{"formula": "NbMnCo2", "space_group": "P4/mmm", "property": "relaxed structure and formation energy", "method": {"name": "r²SCAN", "program": "dft", "known_error": "On magnetic metals in our tests, it missed measured formation enthalpies by 0.08 eV per atom and volumes by 2% on average. Its competing phases and elements may have used any of our builds. Put on one zero, their energies agreed within 0.13 meV per atom in nine of ten, but about one magnetic run in fifty ended in another state."}, "notes": ["A learned potential took the relaxation's first steps, and DFT finished it. No distortion of lower symmetry was looked for, except any that an order of spins or orbitals brings, so the crystal may be unstable against one.", "The hull is built from a list of measured and predicted phases of these elements, in the same method. Most of those were relaxed by a learned potential and then loosely by DFT, which in a few left the potential's cell as it was.", "In our tests the cohesive energies of 22 transition metals missed by 0.4 eV per atom on average, and a compound carries its elements' errors in proportion.", "The states at the Fermi level are averaged over about 0.1 eV.", "The formation energy is relative to bcc Nb, antiferromagnetic δ-Mn (lower in r²SCAN than its usual form) and ferromagnetic fcc Co (lower in r²SCAN than its usual form).", "r²SCAN puts the magnetic metals Cr, Fe and Co too low in energy beside many of their compounds, so one that has been made can seem unstable, most of all where that element is among its competing phases. In our tests, the formation energies of CoSb, Co₂P, Zr₂Co, HfCo₂, FeGe, FeSi and Cr₃Si lay about 0.1 to 0.2 eV per atom above measured ones, but those of Pt's alloys with Cr or Fe (CrPt₃, FePt, FePt₃ and Fe₃Pt) lay about as far below.", "r²SCAN can give a metal moments that are too large, or that the real one lacks, and can choose the wrong order."], "caution": "Some of these results are doubtful; see the notes after them.", "values": {"formation_energy_eV_per_atom": -0.164, "energy_above_hull_meV_per_atom": 64, "cohesive_energy_eV_per_atom": 4.94, "band_gap_eV": 0.0, "states_at_fermi_level_per_eV_per_atom": 0.47, "unenhanced_sommerfeld_coefficient_mJ_per_K2_per_mol_of_atoms": 1.11, "density_g_per_cm3": 8.31, "volume_Å3_per_atom": 13.28, "magnetic_order": "ferromagnetic", "kind_of_order_is_decided_in_this_method": true, "net_moment_μB_per_formula_unit": 5.92, "dimensions_of_bonding": 3, "is_polar": false, "nearest_neighbours_Å": {"Mn–Co": 2.58, "Nb–Co": 2.58}, "neighbours": {"Nb": "8 Co at 2.58 Å, 4 Mn at 2.98 Å and 2 Nb at 2.99 Å", "Mn": "8 Co at 2.58 Å, 4 Nb at 2.98 Å and 2 Mn at 2.99 Å", "Co": "4 Nb at 2.58 Å, 4 Mn at 2.58 Å and 6 Co (4 at 2.98 and 2 at 2.99 Å)"}, "lowest_mixture_of_other_formulas": [{"formula": "NbCo", "space_group": "Pm-3m", "share_of_atoms": 0.5, "formation_energy_eV_per_atom": -0.127, "structure_is_from": "the Materials Project"}, {"formula": "MnCo2", "space_group": "Cmmm", "share_of_atoms": 0.25, "formation_energy_eV_per_atom": -0.151, "structure_is_from": "our own calculations"}, {"formula": "Mn2Co", "space_group": "I4/mmm", "share_of_atoms": 0.25, "formation_energy_eV_per_atom": -0.227, "structure_is_from": "our own calculations"}], "energy_above_that_mixture_meV_per_atom": -6}, "structure": {"cell": {"a": 4.218, "c": 2.985}, "sites": [["Nb", "1a", 0, 0, 0], ["Mn", "1c", 0.5, 0.5, 0], ["Co", "2e", 0, 0.5, 0.5]], "relaxed_in": "r²SCAN", "before_relaxation": {"source": "a calculated one from the Alexandria database", "space_group": "P4/mmm", "cell": {"a": 3.728, "c": 3.612}, "sites": [["Nb", "1a", 0, 0, 0], ["Mn", "1c", 0.5, 0.5, 0], ["Co", "2e", 0, 0.5, 0.5]]}}, "notes_on_the_results": {"notes": ["The crystal's relaxation moved far from the starting structure.", "The crystal lies 64 meV per atom above another structure of this formula, one from our own calculations in space group Fm-3m. That structure has a formation energy of −0.229 eV per atom and 13.3 Å³ per atom, and is listed with 4 atoms in its primitive cell. On its own mesh of k-points, that structure's gap is zero in r²SCAN."]}, "run_times": {"relaxation_and_ground_state": ["The learned potential PET-OMat, first guess at the structure, which DFT may not use (4 atoms): 7 s on 4 vCPUs (AMD EPYC).", "r²SCAN single point, 2 runs (4 atoms, spin-polarised): 18 s (180 k-points) and 38 s (864 k-points, light settings) on 4 vCPUs (Intel Xeon).", "r²SCAN relaxation, 2 runs (4 atoms, 686 k-points, spin-polarised): 19 s (2 steps) and 24 s (8 steps) on 4 vCPUs (Intel Xeon).", "r²SCAN relaxation, 4 runs (spin-polarised): from 9 s (4 atoms, 3,872 k-points, 5 steps) to 38 s (8 atoms, 378 k-points, 7 steps) on 16 vCPUs, summing to 84 s.", "r²SCAN single point, 13 runs (spin-polarised, light settings): from 10 s (4 atoms, 800 k-points) to 2.2 min (8 atoms, 448 k-points) on 4 vCPUs (Intel Xeon), summing to 7.8 min.", "r²SCAN single point, 5 runs (spin-polarised): from 7 s to 21 s (both of those: 8 atoms, 800 k-points) on 16 vCPUs, summing to 66 s.", "r²SCAN single point with band energies (4 atoms, 3,872 k-points, bands at 354 k-points, spin-polarised): 16 s on 16 vCPUs (Intel Xeon).", "Together these used 82 vCPU-minutes."]}}